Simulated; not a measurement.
{"formula": "BaIrP", "space_group": "Cmce", "property": "band gap", "method": {"name": "HSE06, without phonons or spin–orbit coupling, but for the values that name the coupling", "program": "our DFT code", "known_error": "In our tests HSE06 closed several narrow gaps, of up to 0.3 eV, and an optical one of 0.75 eV. A zero can also be false where the real crystal has a lower symmetry."}, "values": {"band_gap_eV": 0.0, "band_gap_with_spin_orbit_eV": 0.0}, "structure": {"cell": {"a": 10.009, "b": 7.709, "c": 7.709}, "sites": [["Ba", "8d", 0.1815, 0, 0], ["Ir", "8f", 0, 0.1238, 0.3764], ["P", "8f", 0, 0.171, 0.6715]], "relaxed_in": "r²SCAN", "starting_structure": "a guess, made by putting other elements into another crystal's structure, and relaxing or resizing it with learned potentials"}, "ground_state": {"method": "r²SCAN", "program": "our DFT code", "energy_above_hull_meV_per_atom": 0, "band_gap_eV": 0.0, "band_gap_with_spin_orbit_eV": 0.0, "magnetic_order": "none"}, "repeats": [{"of": "relaxation and ground state", "report": ["VASP relaxed BaIrP again in r²SCAN, from our DFT code's structure but with its own starting spins, with VASP's own PAW files and energies of the elements. Our DFT code's values are in brackets.", "It has space group Cmce, with a = 10.007 Å (10.009 Å), b = 7.708 Å (7.709 Å), c = 7.706 Å (7.709 Å), and no atom shifted by more than 0.003 Å within the cell.", "Formation energy: −1.108 eV per atom (−1.109).", "Volume: 24.77 Å³ per atom (24.79).", "Gap in HSE06: 0.00 eV (0.00).", "Gap in r²SCAN: 0.00 eV (0.00)."], "run_times": {"this_calculation": ["The learned potential PET-OMat, finite-difference Hessian to precondition DFT's relaxation (12 atoms): 10 s on 4 vCPUs (AMD EPYC).", "Our DFT code, HSE06 single point with band energies (12 atoms, 8 k-points, bands at 3 k-points): 13 s on 16 vCPUs (AMD EPYC)."]}}, {"of": "HSE06 with spin–orbit coupling", "report": ["HSE06 with spin–orbit coupling couldn't be repeated in VASP, which repeats only a gap that is there both with the coupling and without it."]}], "notes_on_the_results": {"notes": ["When HSE06 is made self-consistent with spin–orbit coupling, there is still no gap."]}, "run_times": {"this_property": ["Our DFT code, HSE06 single point with band energies (12 atoms, 64 k-points, bands at 6 k-points): 35 s on 16 vCPUs (AMD EPYC).", "Our DFT code, r²SCAN+SOC single point with band energies (12 atoms, 108 k-points, with a search for the band edges over many further k-points): 21 s on 16 vCPUs (AMD EPYC).", "Our DFT code, HSE06+SOC single point with band energies (12 atoms, 64 k-points, bands at 2 k-points): 3.1 min on 32 vCPUs (AMD EPYC).", "Together these used 1.9 vCPU-hours."]}}